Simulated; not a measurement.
{"formula": "Hf5Co4Rh", "space_group": "P4/mmm", "property": "magnetic ground state among collinear orders", "method": {"name": "r²SCAN", "program": "dft", "known_error": "On metals of V to Ni other than oxides and halides in our tests, it told rightly whether a magnet has a net moment or is an antiferromagnet in 82 of 96, made strong magnets' net moments 14% too large on average, and gave moments to 13 of 22 that have no magnetic order. Its competing phases and elements may have used any of our builds. Put on one zero, their energies agreed within 0.13 meV per atom in nine of ten, but about one magnetic run in fifty ended in another state."}, "notes": ["The moments are spins alone, and a site's is that within a sphere whose radius is about 0.4 of its atom's shortest bond.", "A label such as Hf1 counts that element's sites, in the structure's order.", "The values with spin–orbit coupling rest on a further run, with no atom moved and the spins started along c. All the others leave it out.", "The polarisation is averaged over about 0.1 eV.", "Moments that are too large can reverse the polarisation's sign, as they do in iron.", "r²SCAN puts the magnetic metals Cr, Fe and Co too low in energy beside many of their compounds, so one that has been made can seem unstable, most of all where that element is among its competing phases.", "In our tests r²SCAN made most magnetic metals' net moments too large, a few by over half. A weak moment can be several times too large, and even a large one may not be real."], "caution": "Some of these results are doubtful; see the notes after them.", "values": {"magnetic_order": "ferromagnetic", "kind_of_order_is_decided_in_this_method": false, "net_moment_μB_per_formula_unit": 4.52, "magnetisation_T": 0.33, "site_moments_μB": {"Hf1": -0.18, "Hf2": -0.16, "Hf3": -0.05, "Co1": 1.46, "Co2": 1.52, "Rh": 0.19}, "spin_polarisation_at_fermi_level_percent": 49, "with_spin_orbit": {"sizes_of_spin_moments_μB": {"Hf": {"from": 0.05, "to": 0.18}, "Co": 1.49, "Rh": 0.28}, "net_spin_moment_μB_per_formula_unit": 4.62}, "without_it_on_the_same_k_points": {"sizes_of_spin_moments_μB": {"Hf": {"from": 0.05, "to": 0.18}, "Co": 1.49, "Rh": 0.27}, "net_spin_moment_μB_per_formula_unit": 4.6}, "list_of_orders": [{"order": "parallel spins", "energy_meV_per_magnetic_atom": 0}, {"order": "spins opposed in none of the Co1–Co1 pairs at 3.15 Å, none of the Co1–Co2 pairs at 3.18 Å, none of the Co1–Co1 pairs at 3.19 Å and all of the Co2–Co2 pairs at 6.40 Å", "energy_meV_per_magnetic_atom": 4.3}, {"order": "spins opposed in all of the Co1–Co1 pairs at 3.15 Å, none of the Co1–Co2 pairs at 3.18 Å, none of the Co1–Co1 pairs at 3.19 Å and none of the Co2–Co2 pairs at 6.40 Å", "energy_meV_per_magnetic_atom": 24}]}, "structure": {"cell": {"a": 3.191, "c": 15.917}, "sites": [["Hf", "1a", 0, 0, 0], ["Hf", "2g", 0, 0, 0.1981], ["Hf", "2g", 0, 0, 0.3958], ["Co", "2h", 0.5, 0.5, 0.099], ["Co", "2h", 0.5, 0.5, 0.299], ["Rh", "1d", 0.5, 0.5, 0.5]], "relaxed_in": "r²SCAN", "starting_structure": "a calculated one from the Alexandria database"}, "ground_state": {"method": "r²SCAN", "program": "dft", "energy_above_hull_meV_per_atom": 12}, "notes_on_the_results": {"notes": ["By their coarse meshes of k-points, the list's energies can be several meV off.", "The magnetic order is undecided, since the lowest states are too close to rank with confidence. One of them has opposed spins and no net moment, and the values are for another.", "This is the lowest state found from 26 collinear starts. The list's distances and energies, per Co, are from rougher runs with fewer k-points, on the structure relaxed from parallel spins. With the two compared states relaxed and with the full k-points, the best other state lies 3.6 meV per Co higher. The list leaves out further states, from +26 up."]}}